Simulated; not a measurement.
{"material": "amorphous SiO₂/largely crystalline HfO₂ with an oxide layer of 50% La and 50% Ra", "family": "dipole layers between amorphous silica and largely crystalline hafnia", "design": {"dopant": "La", "codopant": "Ra", "share": 50}, "added_cations_1e14_per_cm2": {"La": 3.63, "Ra": 3.63}, "method": "Learned potentials made this structure. NEP89 quenched the two films, and PET-MAD relaxed them, and then, with every mass set to 25 u, melted the middle of the stack at 5000 K, held it at 3200 K for 4.5 ps, cooled it to 1400 K in 9 ps and then to 100 K, and relaxed it. r²SCAN at 500 eV (PAW, Γ point, dipole correction) then relaxed it for up to 12 steps, towards 0.12 eV/Å. Atoms tagged 0 stayed where the potentials put them, and those tagged 2 moved as one body. The undoped stacks' and crystalline oxides' values were calculated beforehand in the DFT code, with the same PAW files. A threshold shift is the vacuum step of a blank, which is the same stack with a layer of HfO₂, less this stack's.", "check_against_measurements": "This method missed its check: for six elements, differences between mean shifts were 0.32 V off, where 0.25 was allowed and predicting no change gives 0.44. That supports a large change's direction, and not its size. The other quantities are unchecked. No measured shift was compared for Ra.", "limits": "There is no silicon channel, gate metal or fixed charge, and the layer was put at the interface by hand. The potentials have no explicit long-range electrostatics. PET-MAD's energies favour large dipoles more than r²SCAN's do, so it probably exaggerates differences between layers. The slab's free faces can set its gap. The melt's height is fixed by an assumed volume for each oxide, which the added thickness mostly repeats.", "note": "This is one small glass. Its step scatters from glass to glass by 0.6 to 1.2 V, depending on the layer, so only the mean of many is a prediction. A state's shares are as the DFT code divides it among the atoms, and another division would give other shares.", "zero_of_the_shifts": "The blank only adds HfO₂ to HfO₂, which should shift nothing, yet its vacuum step lies 0.26 ± 0.05 V from that of the stack with no layer, for an unknown cause. So the zero of these shifts is unsure by about that much, and those from the blank were mostly more negative than the measured ones.", "threshold_shift_of_all_cells_V": {"mean": -1.103, "standard_error": 0.084, "cells": 127, "mean_from_the_stack_with_no_layer": -0.842}, "r2SCAN": {"vacuum_step_hafnia_less_silica_eV": -0.023, "slab_gap_eV": 3.088, "highest_filled_state_shares": {"O": 0.92, "Si": 0.0, "Hf": 0.05, "Ra": 0.03, "La": 0.01}, "lowest_empty_state_shares": {"O": 0.67, "Si": 0.24, "Hf": 0.0, "Ra": 0.02, "La": 0.07}, "threshold_shift_V": -0.953, "largest_force_left_eV_per_angstrom": 0.169, "dopants": {"La": {"effective_coordination_number": 3.95, "oxygen_bond_angstrom": 2.3, "share_of_its_oxygens_on_Si": 0.4, "share_of_its_oxygens_on_Hf": 0.53}, "Ra": {"effective_coordination_number": 6.46, "oxygen_bond_angstrom": 2.803, "share_of_its_oxygens_on_Si": 0.18, "share_of_its_oxygens_on_Hf": 0.77}}, "Si_O_Si_bridges": 46, "oxygens_on_one_Si": 5, "O_O_bonds": 0}, "structure_from_the_learned_potentials": {"cell_angstrom": [10.5, 10.5, 30.0], "elements": "O O O O O O Si O Si Si Si O O O O O Si Si Si O O O O O O Si Si Si O O O Si O O O O Si O O O O Si O O O O Si Si O O Si Si O O Si O O O O O Si Si Si Si O O O Si O O O Si O O Hf O O Hf O Hf O O O Hf O Hf O O O O Hf O Hf Hf Hf Hf O O O O O O Hf O O O Hf O Hf O O O O Hf O O Hf Hf O O O Hf O O Hf O Hf O O O Hf Hf O O O Hf Hf O O O O Hf O O Ra Ra O O O O O O La La Ra La O O La O O Ra", "tags": "101110011011010001010010011000100001011110010000100011110011111001010101211122122221221112212111211211222111121122221212211221122111221221112221111111111111111111", "positions_angstrom": [[7.895, 2.488, 10.142], [5.072, 6.774, 6.61], [5.735, 5.928, 10.056], [8.46, 4.313, 12.051], [1.621, 8.359, 11.966], [7.881, 7.636, 6.272], [1.552, 8.604, 6.615], [6.076, 8.492, 10.766], [4.176, 5.518, 9.904], [4.148, 9.952, 6.447], [8.617, 0.179, 13.083], [4.047, 4.077, 10.649], [2.979, 3.093, 6.517], [3.918, 2.112, 12.503], [3.766, 5.393, 8.339], [9.77, 1.144, 8.704], [4.413, 2.364, 6.748], [6.74, 9.986, 10.977], [8.202, 1.289, 9.108], [6.206, 3.229, 12.074], [1.189, 4.68, 8.098], [5.832, 3.13, 6.44], [1.639, 0.465, 12.643], [2.469, 7.542, 7.479], [9.342, 5.638, 5.551], [1.917, 6.894, 11.315], [4.218, 0.599, 11.871], [9.357, 4.074, 5.998], [6.7, 7.83, 8.464], [0.802, 9.751, 7.478], [1.117, 6.661, 9.948], [0.252, 5.694, 8.959], [4.373, 0.968, 5.9], [9.897, 6.681, 7.959], [2.63, 5.498, 6.016], [8.024, 6.732, 10.651], [3.447, 0.871, 8.901], [8.486, 1.741, 12.59], [0.671, 9.98, 10.152], [9.611, 7.615, 16.371], [9.795, 6.492, 12.468], [7.42, 2.819, 6.72], [1.883, 1.278, 8.718], [4.301, 4.701, 13.153], [0.444, 3.66, 5.91], [4.423, 2.023, 8.336], [1.805, 4.212, 6.642], [0.62, 0.262, 8.718], [8.632, 10.4, 14.624], [3.784, 10.035, 8.04], [9.432, 7.019, 6.419], [6.34, 7.835, 6.886], [7.744, 10.372, 9.785], [9.819, 4.958, 10.05], [6.694, 7.206, 9.914], [1.901, 5.713, 12.448], [8.34, 2.939, 5.312], [7.462, 1.465, 7.653], [3.494, 6.74, 10.786], [3.436, 0.45, 10.464], [4.628, 3.52, 12.074], [9.078, 5.652, 11.337], [2.898, 5.436, 13.737], [3.541, 6.37, 7.064], [8.438, 3.956, 7.396], [7.423, 9.755, 12.423], [2.795, 9.296, 5.742], [7.743, 2.919, 11.695], [5.598, 9.187, 6.322], [9.886, 9.83, 12.424], [0.24, 7.899, 5.875], [0.903, 9.858, 11.752], [7.824, 3.038, 22.67], [10.165, 6.695, 19.333], [1.116, 6.488, 20.822], [6.925, 4.668, 20.245], [7.823, 10.039, 22.671], [3.985, 1.284, 23.167], [3.42, 6.848, 14.305], [1.32, 6.534, 24.262], [7.868, 1.286, 24.627], [10.352, 6.536, 22.868], [10.351, 3.035, 22.87], [6.045, 3.027, 20.941], [2.615, 4.784, 24.638], [1.32, 3.034, 24.263], [8.738, 9.723, 18.57], [6.153, 9.525, 19.593], [1.541, 1.784, 20.746], [7.867, 4.786, 24.625], [6.575, 3.033, 24.257], [2.759, 6.78, 19.93], [9.237, 4.785, 23.155], [3.094, 3.211, 19.994], [5.526, 5.195, 18.648], [7.918, 10.102, 20.371], [0.174, 1.284, 24.683], [0.894, 8.45, 21.088], [9.454, 4.769, 21.079], [5.428, 1.283, 24.688], [9.309, 1.226, 21.037], [3.435, 9.661, 20.065], [1.321, 10.033, 24.263], [0.173, 4.785, 24.684], [2.574, 6.537, 22.681], [4.319, 4.471, 21.049], [1.117, 1.354, 17.414], [7.213, 6.56, 18.702], [4.916, 0.558, 19.1], [10.35, 10.034, 22.872], [0.423, 10.21, 16.408], [4.273, 1.602, 20.978], [5.098, 10.034, 22.875], [6.574, 6.533, 24.256], [2.615, 1.287, 24.64], [5.427, 8.283, 24.688], [3.388, 8.156, 18.624], [9.238, 1.284, 23.155], [10.426, 2.635, 18.595], [2.572, 3.038, 22.68], [7.825, 6.538, 22.67], [8.33, 6.368, 20.28], [1.762, 7.92, 17.493], [2.615, 8.286, 24.637], [3.987, 8.284, 23.166], [8.582, 8.25, 21.03], [10.391, 8.828, 17.768], [5.427, 4.784, 24.688], [7.867, 8.285, 24.625], [4.711, 6.908, 17.901], [1.661, 10.223, 20.717], [10.424, 2.926, 20.548], [0.173, 8.283, 24.685], [5.098, 3.034, 22.875], [4.154, 9.675, 17.534], [6.574, 10.033, 24.257], [9.238, 8.284, 23.155], [0.933, 10.321, 18.861], [5.156, 3.034, 19.118], [6.848, 1.393, 20.089], [5.099, 6.533, 22.874], [3.985, 4.784, 23.167], [2.572, 10.04, 22.681], [5.743, 1.177, 17.313], [8.038, 2.38, 17.311], [1.107, 5.331, 17.252], [5.736, 0.706, 11.194], [2.208, 4.389, 14.73], [0.01, 2.542, 16.022], [6.88, 7.561, 14.373], [4.289, 9.865, 12.895], [1.423, 4.402, 20.312], [4.304, 2.849, 16.675], [9.094, 7.91, 14.199], [2.76, 9.412, 15.278], [1.06, 2.346, 14.151], [6.134, 4.362, 17.009], [3.388, 4.436, 18.209], [5.249, 7.667, 13.036], [2.437, 1.544, 15.742], [2.942, 1.75, 18.395], [6.697, 8.491, 17.061]]}, "structure_after_r2SCAN": {"cell_angstrom": [10.5, 10.5, 30.0], "elements": "O O O O O O Si O Si Si Si O O O O O Si Si Si O O O O O O Si Si Si O O O Si O O O O Si O O O O Si O O O O Si Si O O Si Si O O Si O O O O O Si Si Si Si O O O Si O O O Si O O Hf O O Hf O Hf O O O Hf O Hf O O O O Hf O Hf Hf Hf Hf O O O O O O Hf O O O Hf O Hf O O O O Hf O O Hf Hf O O O Hf O O Hf O Hf O O O Hf Hf O O O Hf Hf O O O O Hf O O Ra Ra O O O O O O La La Ra La O O La O O Ra", "tags": "101110011011010001010010011000100001011110010000100011110011111001010101211122122221221112212111211211222111121122221212211221122111221221112221111111111111111111", "positions_angstrom": [[7.937, 2.518, 10.115], [5.072, 6.774, 6.61], [5.744, 5.95, 10.078], [8.399, 4.399, 12.007], [1.598, 8.278, 11.955], [7.881, 7.636, 6.272], [1.552, 8.604, 6.615], [6.146, 8.479, 10.814], [4.201, 5.472, 9.91], [4.148, 9.952, 6.447], [8.756, 0.295, 13.071], [4.098, 3.991, 10.57], [2.979, 3.093, 6.517], [3.912, 2.047, 12.511], [3.766, 5.393, 8.339], [9.77, 1.144, 8.704], [4.413, 2.364, 6.748], [6.765, 9.998, 11.041], [8.202, 1.289, 9.108], [6.222, 3.186, 12.036], [1.189, 4.68, 8.098], [5.832, 3.13, 6.44], [2.211, 0.293, 12.397], [2.469, 7.542, 7.479], [9.342, 5.638, 5.551], [1.893, 6.808, 11.306], [4.026, 0.42, 11.982], [9.357, 4.074, 5.998], [6.7, 7.83, 8.464], [0.802, 9.751, 7.478], [1.12, 6.681, 9.904], [0.252, 5.694, 8.959], [4.373, 0.968, 5.9], [9.897, 6.681, 7.959], [2.63, 5.498, 6.016], [8.09, 6.731, 10.544], [3.447, 0.871, 8.901], [8.567, 1.844, 12.564], [0.68, 9.982, 10.16], [9.522, 7.327, 16.27], [9.852, 6.55, 12.401], [7.42, 2.819, 6.72], [1.883, 1.278, 8.718], [4.297, 4.624, 13.046], [0.444, 3.66, 5.91], [4.423, 2.023, 8.336], [1.805, 4.212, 6.642], [0.62, 0.262, 8.718], [8.535, 10.511, 14.593], [3.784, 10.035, 8.04], [9.432, 7.019, 6.419], [6.34, 7.835, 6.886], [7.62, 10.415, 9.722], [9.858, 4.931, 10.051], [6.722, 7.223, 9.925], [1.866, 5.579, 12.371], [8.34, 2.939, 5.312], [7.462, 1.465, 7.653], [3.472, 6.668, 10.772], [3.585, 0.37, 10.392], [4.638, 3.408, 12.019], [9.107, 5.687, 11.313], [2.88, 5.28, 13.655], [3.541, 6.37, 7.064], [8.438, 3.956, 7.396], [7.838, 9.748, 12.224], [2.795, 9.296, 5.742], [7.765, 2.965, 11.667], [5.598, 9.187, 6.322], [10.294, 10.24, 12.664], [0.24, 7.899, 5.875], [1.102, 9.832, 11.718], [7.786, 2.716, 22.528], [10.135, 6.447, 19.165], [1.048, 6.135, 20.687], [6.882, 4.358, 20.153], [7.785, 9.718, 22.529], [3.947, 0.963, 23.025], [3.39, 6.689, 14.207], [1.282, 6.212, 24.12], [7.829, 0.965, 24.485], [10.314, 6.214, 22.726], [10.313, 2.714, 22.728], [6.014, 2.696, 20.803], [2.576, 4.462, 24.496], [1.282, 2.712, 24.121], [8.733, 9.43, 18.448], [6.144, 9.136, 19.533], [1.485, 1.425, 20.618], [7.829, 4.464, 24.484], [6.536, 2.711, 24.115], [2.682, 6.363, 19.792], [9.199, 4.463, 23.013], [3.065, 2.882, 19.846], [5.584, 4.825, 18.463], [7.896, 9.777, 20.244], [0.136, 0.962, 24.541], [0.871, 8.107, 20.961], [9.457, 4.478, 20.919], [5.39, 0.961, 24.546], [9.272, 0.894, 20.911], [3.428, 9.205, 19.989], [1.282, 9.711, 24.121], [0.135, 4.464, 24.542], [2.536, 6.216, 22.539], [4.259, 4.124, 20.932], [1.11, 0.968, 17.28], [7.251, 6.193, 18.529], [4.89, 0.144, 19.032], [10.312, 9.712, 22.73], [0.349, 9.826, 16.294], [4.212, 1.245, 20.859], [5.06, 9.712, 22.733], [6.536, 6.211, 24.114], [2.577, 0.966, 24.498], [5.389, 7.961, 24.546], [3.347, 7.717, 18.491], [9.199, 0.963, 23.013], [10.361, 2.197, 18.446], [2.534, 2.717, 22.538], [7.787, 6.216, 22.528], [8.284, 6.049, 20.143], [1.734, 7.515, 17.34], [2.577, 7.965, 24.495], [3.948, 7.962, 23.024], [8.584, 7.925, 20.9], [10.378, 8.41, 17.738], [5.389, 4.462, 24.546], [7.828, 7.964, 24.483], [4.733, 6.532, 17.804], [1.675, 9.864, 20.584], [10.387, 2.56, 20.382], [0.135, 7.961, 24.543], [5.06, 2.712, 22.733], [4.108, 9.282, 17.478], [6.536, 9.711, 24.115], [9.2, 7.962, 23.013], [0.958, 9.921, 18.721], [5.128, 2.694, 19.006], [6.787, 1.026, 20.024], [5.061, 6.211, 22.732], [3.947, 4.462, 23.025], [2.534, 9.718, 22.539], [5.727, 0.745, 17.274], [8.078, 1.757, 16.962], [0.957, 4.862, 17.228], [5.712, 0.597, 11.456], [2.194, 4.22, 14.623], [0.111, 2.271, 15.875], [6.983, 7.514, 14.201], [4.357, 9.611, 12.913], [1.36, 4.035, 20.098], [4.334, 2.453, 16.616], [9.172, 7.972, 14.226], [2.73, 9.071, 15.237], [1.209, 2.14, 14.058], [6.168, 3.937, 16.857], [3.372, 4.046, 18.048], [5.262, 7.433, 12.985], [2.454, 1.184, 15.618], [2.906, 1.357, 18.294], [6.645, 8.23, 16.984]]}, "run_times": ["melt and quench of 2 cells with the learned potential PET-MAD, 64 runs (162 atoms): 2,928 to 5,736 s each on 4 vCPUs (AMD EPYC, Intel Xeon).", "r²SCAN relaxation, 128 runs (162 atoms): 255 to 2,929 s each on 16 vCPUs (AMD EPYC, Intel Xeon).", "HSE06 single point, 4 runs (162 atoms): 498 to 577 s each on 16 vCPUs (AMD EPYC)."]}